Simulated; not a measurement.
{"material": "P2₁/c MoO₂(010) on Pm-3m LaMg(111)", "family": "joints between two conductors", "design": {"substrate": "LaMg", "film": "MoO2", "fit": 1}, "method": "One abrupt interface between two stoichiometric slabs in vacuum, at 0 K, with the film strained to the substrate. Indices are on the axes of each space group's standard setting. Each crystal was relaxed beforehand in r²SCAN+rVV10 in VASP. The learned potential PET-MAD ranked its faces and endings, and with D3 chose the arrangement, and but for magnetic metals and some other magnets set the film's thinning and inner displacements and each slab's far face, which DFT holds as they are. r²SCAN+rVV10 in our DFT code (PAW, 480 eV, dipole correction) relaxed up to 6 Å on each side of the interface, and the same atoms of each slab alone, for up to three pairs of endings. The values are those of the pair with the highest work of separation less the cost of its two cuts, which is the potential's less what the bare slabs gain in DFT.", "check_against_measurements": {"summary": "The works were compared with published values for 30 pairs. The 6 pairs of solid elements, whose values rest on estimated surface energies, were 0.27 J/m² off (root mean square), but the 24 of a metal on a carbide, nitride or boride, mostly measured as liquid drops and then raised by 28% (the median by which the solid metals' calculated surface energies exceed their liquids' measured surface tensions), were 1.3 J/m² too high on average, and their differences hardly beat predicting none (1.15 against 1.26 J/m²). The work functions of 41 faces, nearly all of elements, were 0.31 eV off, and 0.11 eV too low on average. Works between other compounds, and the distance, are unchecked. About a fifth of the library was added after this comparison: most of its magnets, ordered alloys and semimetals, every crystal of over 24 atoms, and those with Pr, Nd or a noble gas.", "properties": {"work of separation": {"bar": "missed, with an error in a change of 1.18 J/m², against a bar of 0.45 and 1.44 for predicting no change", "least_change_taken_as_resolved": "1.45 J/m²"}, "contact potential": {"bar": "missed, with an error in a change of 0.41 eV, against a bar of 0.30 and 0.82 for predicting no change", "least_change_taken_as_resolved": "0.45 eV"}}}, "warnings": ["MoO₂ is taken to have no magnetic order, and so has no spin here, whether or not r²SCAN would give it a moment.", "Nothing tests how far the two crystals would react in time, or whether this interface could be grown. Other faces, endings or oxygen contents can give very different values."], "substrate": {"formula": "LaMg", "space_group": "Pm-3m", "lattice_lengths_A": [3.963, 3.963, 3.963], "face": "(111)", "cells_in_the_ending": 1, "outer_planes_before_relaxing": "La, Mg at 1.1 Å, La at 2.3 Å", "on_the_relaxed_bare_face": "each element's outermost atom lies at a depth of 0.0 Å for La and 1.0 Å for Mg", "bare_work_function_eV": 2.49}, "film": {"formula": "MoO2", "space_group": "P2_1/c", "lattice_lengths_A": [5.534, 4.865, 5.636], "face": "(010)", "cells_in_the_ending": 1, "outer_planes_before_relaxing": "O₂, Mo₂ at 1.1 Å, O₂ at 2.1 Å, O₂ at 2.5 Å", "on_the_relaxed_bare_face": "each element's outermost atom lies at a depth of 0.0 Å for O and 1.3 Å for Mo", "note": "The lattice lengths are the unstrained crystal's, and the bare levels the strained film's.", "bare_work_function_eV": 6.07}, "fit": "1 cell of MoO₂(010) on 1 of LaMg(111), with [001] along [10-1], in 27.2 Å² and 42 atoms; the film is strained by +1.6% and −0.6% in the plane and −0.5% along its normal", "values": {"work_of_separation_J_per_m2": 3.59, "shortest_distance_across_A": 2.01, "contact_potential_eV": 3.58}, "standard_errors": {}, "definitions": {"work_of_separation_J_per_m2": "The energy to part the interface into two relaxed slabs, with the film still strained.", "shortest_distance_across_A": "The shortest distance between an atom of the substrate and one of the film.", "contact_potential_eV": "The film's work function less the substrate's, on the bare faces that join."}, "search": ["the learned potential PET-MAD, with D3's dispersion, relaxed 32 placings of 2 pairs of endings, and has a work of separation of 3.26 J/m² for this one", "LaMg ends, before relaxing and in one cell of its face, in La, Mg at 1.1 Å, La at 2.3 Å", "MoO₂ ends, before relaxing and in one cell of its face, in O₂, Mo₂ at 1.1 Å, O₂ at 2.1 Å, O₂ at 2.5 Å"], "other_endings": ["in the same DFT with LaMg ending in Mg, La at 1.1 Å, Mg at 2.3 Å, which ranks 0.33 J/m² behind: contact potential +2.66 eV and work of separation 3.28 J/m², with a bare work function of 3.41 eV for LaMg and O–Mg nearest across (its joined cell's furthest atom, of Mg, moved 0.89 Å)"], "bonding": "shortest distance across 2.01 Å (O–Mg, the film's atom first); contacts within 1.17 times their covalent radii and 0.7 Å of both atoms' shortest: O–Mg 7.4 per nm² at 2.01–2.07 Å, O–La 25.7 per nm² at 2.37–2.70 Å, Mo–La 7.4 per nm² at 2.82–2.88 Å", "structure": {"cell_A": [[5.605, 0.0, 0.0], [-2.803, 4.854, 0.0], [0.0, 0.0, 38.4]], "symbols": "Mg La Mg La Mg La Mg La Mg La Mg La O O Mo Mo O O O O Mo Mo O O O O Mo Mo O O O O Mo Mo O O O O Mo Mo O O", "substrate_atoms": 12, "positions_from_the_learned_potential_A": [[0.0, 3.22, 6.87], [2.8, 1.6, 7.79], [2.8, 4.84, 8.68], [-0.0, 3.23, 10.01], [2.8, 1.62, 11.15], [0.0, 0.0, 12.25], [0.0, 3.24, 13.39], [2.8, 1.62, 14.42], [-2.76, 4.81, 15.7], [-0.0, 3.23, 17.0], [2.7, 1.76, 17.83], [-2.33, 4.63, 19.6], [0.53, 4.45, 31.53], [-0.43, 1.83, 31.22], [3.9, 0.81, 30.19], [-0.09, 3.35, 30.09], [3.79, 2.69, 29.31], [2.25, 0.23, 29.22], [5.1, 0.23, 28.88], [1.08, 2.66, 28.81], [2.71, 3.46, 27.78], [1.04, 0.82, 27.72], [2.69, 1.62, 26.83], [-1.32, 4.04, 26.71], [1.46, 4.04, 26.44], [-0.11, 1.63, 26.35], [3.84, 0.82, 25.39], [-0.07, 3.45, 25.31], [3.86, 2.66, 24.39], [2.29, 0.22, 24.28], [5.09, 0.25, 24.0], [1.05, 2.64, 23.88], [2.75, 3.45, 23.0], [1.06, 0.8, 22.92], [2.72, 1.63, 22.03], [-1.35, 3.99, 21.74], [1.52, 4.11, 21.51], [-0.05, 1.56, 21.29], [3.62, 0.9, 20.49], [0.18, 3.32, 20.26], [-1.3, 2.28, 19.05], [0.09, 4.84, 18.78]], "relaxed_positions_A": [[0.0, 3.22, 6.87], [2.8, 1.6, 7.79], [2.8, 4.84, 8.68], [-0.0, 3.23, 10.01], [2.8, 1.62, 11.15], [0.0, 0.0, 12.25], [0.0, 3.24, 13.39], [2.8, 1.63, 14.48], [-2.8, 4.83, 15.75], [0.0, 3.24, 17.06], [2.77, 1.7, 17.91], [-2.27, 4.56, 19.82], [0.56, 4.38, 31.63], [-0.39, 1.76, 31.32], [3.94, 0.74, 30.29], [-0.05, 3.28, 30.19], [3.83, 2.62, 29.41], [2.29, 0.16, 29.32], [5.14, 0.16, 28.98], [1.12, 2.59, 28.91], [2.75, 3.39, 27.88], [1.08, 0.75, 27.82], [2.73, 1.55, 26.93], [-1.28, 3.97, 26.81], [1.5, 3.97, 26.53], [-0.07, 1.56, 26.44], [3.88, 0.76, 25.49], [-0.03, 3.38, 25.41], [3.9, 2.59, 24.5], [2.32, 0.17, 24.39], [5.13, 0.18, 24.1], [1.1, 2.58, 23.99], [2.77, 3.39, 23.07], [1.1, 0.73, 23.01], [2.76, 1.57, 22.13], [-1.26, 3.91, 21.91], [1.54, 4.04, 21.63], [0.05, 1.5, 21.45], [3.64, 0.77, 20.56], [0.23, 3.24, 20.35], [-1.25, 2.16, 19.18], [-0.05, 4.79, 18.86]], "largest_force_eV_per_A": 0.062}, "run_times": ["structure search with the learned potential PET-MAD and D3 (42 atoms): 76 s on 16 vCPUs (AMD EPYC).", "r²SCAN+rVV10 relaxation of a slab in our DFT code, 5 runs (12 to 42 atoms): 17 to 359 s each on 16 vCPUs (AMD EPYC, Intel Xeon).", "r²SCAN+rVV10 single point of a slab in our DFT code, 5 runs (12 to 42 atoms): 24 to 181 s each on 16 vCPUs (AMD EPYC, Intel Xeon)."]}